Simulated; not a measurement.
{"formula": "Mn4SnS8", "space_group": "R-3m", "property": "orbital make-up of the electronic states", "method": {"name": "r²SCAN, with Löwdin's projections of the states", "program": "our DFT code", "known_error": "In our tests on 61 crystals, our DFT code and VASP agreed within 0.05 eV on a centre and 1 point on a share nine times in ten, but another choice of orbitals often changes a share by 10 to 60% of itself, and typically moves a centre by 0.1 eV, or by 0.3 for an early metal's d and 0.7 for a metal's p."}, "notes": ["Our DFT code projects the states on free atoms' orbitals, made orthogonal by Löwdin's method, and our own script averages over energy, so counts and shares are approximate.", "A shell's centre is the mean energy of the middle 80% of its filled states, over all its element's atoms, and its marks are the means around their 10% and 90% points. Its count includes its share of the bonds, so a formally empty shell has one too.", "Energies are from the Fermi level, and states are counted down to −12 eV, or −17 for Sn 5s, Sn 5p and S 3p. A shell may have gaps between its marks, so its centre is a mean and needn't be a level. Weight in a distant band can pull a mark far out, and the centre too.", "Densities of states are of both spins, and are converged to about 5%, except beside narrow peaks and in dips. Those at the Fermi level are averaged over about 0.1 eV, so beside a steep edge they take in its tail.", "The rest of the states lies in shells that aren't named, such as most elements' outer s, or in no orbital, as between the atoms. Most metals' empty p shells aren't projected on, so their neighbours' counts and shares take in part of that weight.", "These states are calculated without spin–orbit coupling, which would split Sn 5p.", "The remaining notes are on the crystal's structure and ground state.", "Without a U, r²SCAN can turn an insulating sulfide or selenide with moments into a metal, as r²SCAN did GaV₄S₈ in our tests, though most such metals had no gap in HSE06 either.", "r²SCAN can give a metal moments that are too large, or that the real one lacks, and can choose the wrong order."], "structure": {"cell": {"a": 6.968, "c": 19.128}, "sites": [["Mn", "3a", 0, 0, 0], ["Mn", "9e", 0.5, 0, 0], ["Sn", "3b", 0, 0, 0.5], ["S", "6c", 0, 0, 0.2668], ["S", "18h", 0.1637, 0.8363, 0.596]], "relaxed_in": "r²SCAN", "starting_structure": "a calculated one from the Alexandria database"}, "values": {"filled_shells": {"Mn 3d": {"electrons_per_atom": 5.2, "centre_eV": -3.83, "lower_mark_eV": -5.4, "upper_mark_eV": -2.0}, "Sn 5s": {"electrons_per_atom": 1.6, "centre_eV": -6.39, "lower_mark_eV": -12.0, "upper_mark_eV": -0.8}, "Sn 5p": {"electrons_per_atom": 1.7, "centre_eV": null, "lower_mark_eV": null, "upper_mark_eV": -1.8}, "S 3p": {"electrons_per_atom": 4.7, "centre_eV": -3.66, "lower_mark_eV": -5.9, "upper_mark_eV": -1.5}}, "states_at_the_fermi_level_per_eV_per_atom": 0.45, "mean_states_per_eV_per_atom_in_ranges_from_the_fermi_level": {"−1.5 to 0 eV": 0.29, "−0.3 to 0 eV": 0.31, "0 to 0.3 eV": 0.4, "0 to 1.5 eV": 0.62}, "shares_at_the_fermi_level_percent": {"S 3p": 58, "Mn 3d": 33, "Sn 5s": 2, "Sn 5p": 2, "the rest": 5}, "states_at_the_fermi_level_per_eV_per_atom_of_its_element": {"Mn 3d": 0.48, "Sn 5s": 0.14, "Sn 5p": 0.1, "S 3p": 0.42}}, "ground_state": {"method": "r²SCAN", "program": "our DFT code", "energy_above_hull_meV_per_atom": 66, "magnetic_order": "ferromagnetic"}, "notes_on_the_results": {"notes": ["Part of Sn 5p lies far down, among the s bands, which pull its lower mark down to −13.9 eV, and can pull its centre too, which comes out at −6.60 eV, so neither is given as a value.", "Within 1.5 eV of the Fermi level the density of states, per eV and atom and averaged over about 0.1 eV, is highest (1.12) at the upper end of that range. Within 1.5 eV of the Fermi level it is lowest (0.14) at −0.50 eV."]}, "run_times": {"this_property": ["Our DFT code, r²SCAN single point with density of states (13 atoms, 6×6×6 k-mesh, 12×12×12 k-mesh for the density of states, spin-polarised): 54 s on 16 vCPUs (AMD EPYC)."]}}